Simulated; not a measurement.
{"formula": "Cu8GeS6", "space_group": "Pmn2_1", "property": "Bader charges", "method": {"name": "r²SCAN, with Bader's analysis of the density", "program": "our DFT code", "known_error": "In our tests on over 100 crystals, our DFT code's and VASP's mean charges of an element differed by 0.01 e in the median, and by about 0.3 e at most, in perchlorates, where our DFT code's match a calculation with all the electrons."}, "notes": ["Sites are numbered by element in the order of the structure's list, and are given only where an element's atoms differ by 0.05 e or more.", "A Bader charge is not an oxidation state: in a salt it's usually smaller, and in an alloy it also counts how the atoms share the space.", "Our own script averages the atoms' charges, and gives any maximum of the density on a bond between two like atoms of a non-metal or metalloid to those atoms.", "The remaining notes are on the crystal's structure and ground state.", "r²SCAN puts Cu's and Ag's filled d levels too high, so such a compound's gap is typically 0.6 to 1.1 eV too narrow, and can close."], "values": {"mean_charges_e": {"Cu": 0.46, "Ge": 1.42, "S": -0.85}, "charges_of_unlike_sites_e": {"Cu1": 0.52, "Cu2": 0.35, "Cu3": 0.48, "Cu4": 0.47, "Cu5": 0.44}, "mean_basin_volumes_Å3": {"Cu": 12.9, "Ge": 11.6, "S": 20.4}}, "structure": {"cell": {"a": 7.007, "b": 6.947, "c": 9.765}, "sites": [["Cu", "2a", 0, 0.1096, 0], ["Cu", "2a", 0, 0.1993, 0.4339], ["Cu", "4b", 0.208, 0.6239, 0.8316], ["Cu", "4b", 0.2348, 0.665, 0.1076], ["Cu", "4b", 0.205, 0.0188, 0.2298], ["Ge", "2a", 0, 0.7482, 0.4828], ["S", "2a", 0, 0.2784, 0.2153], ["S", "2a", 0, 0.512, 0.6352], ["S", "2a", 0, 0.7776, 0.9808], ["S", "2a", 0, 1.0043, 0.6155], ["S", "4b", 0.2396, 0.258, 0.8597]], "relaxed_in": "r²SCAN", "starting_structure": "a measured one from the Crystallography Open Database"}, "ground_state": {"method": "r²SCAN", "program": "our DFT code", "energy_above_hull_meV_per_atom": 71, "magnetic_order": "none"}, "run_times": {"this_property": ["Our DFT code, r²SCAN single point with Bader charges (30 atoms, 90 k-points): 50 s on 16 vCPUs (AMD EPYC)."]}}